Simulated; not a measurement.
{"formula": "ZnTeF6", "space_group": "R-3", "property": "dielectric response", "method": {"name": "r²SCAN perturbation theory, at 0 K", "program": "dft", "known_error": "In our tests against measurements, in r²SCAN, electronic permittivities of main-group and closed-shell compounds were typically 4% too high (65 crystals), and static ones under 20 were 4% off (85, mostly measured at room temperature)."}, "notes": ["The indices and the reflectance, at normal incidence, hold well below the gap and above the vibrations, and the polarisability is by Clausius and Mossotti's relation. A single permittivity is a mean over directions, and the single index and the reflectance follow from the mean electronic permittivity. The principal indices are listed lowest first, and the birefringence is their spread.", "Tensors have x along a and y in the plane of a and b, and a Born tensor is that of the atom at its site's listed position, with a row for each direction of the field.", "The listed frequencies are harmonic, at Γ and transverse, with each degenerate set given once. Stability away from Γ wasn't calculated.", "The values leave out spin–orbit coupling.", "The remaining notes are on the crystal's structure and ground state.", "The gap of a halide in r²SCAN is typically 25 to 35% too narrow, by our tests.", "With spin–orbit coupling a gap in r²SCAN is usually too narrow, so it needn't be nearer the real one than the gap without."], "structure": {"cell": {"a": 5.262, "c": 14.37}, "sites": [["Zn", "3a", 0, 0, 0], ["Te", "3b", 0, 0, 0.5], ["F", "18f", 0.0064, 0.3725, 0.749]], "relaxed_in": "r²SCAN", "starting_structure": "a calculated one, made by putting other elements into a structure from the Materials Project or the Crystallography Open Database and relaxing it with the learned potential PET-OMat"}, "values": {"static_permittivity": 12.0, "electronic_permittivity": 2.76, "ionic_permittivity": 9.26, "refractive_index": 1.66, "principal_refractive_indices": [1.654, 1.654, 1.676], "birefringence": 0.022, "reflectance_below_the_gap": 0.062, "electronic_polarisability_Å3_per_formula_unit": 10.1, "static_permittivity_tensor": [[10.9, 0, 0], [0, 10.9, 0], [0, 0, 14.2]], "electronic_permittivity_tensor": [[2.74, 0, 0], [0, 2.74, 0], [0, 0, 2.81]], "born_charges_e": [{"site": "Zn", "mean": 2.74, "tensor": [[2.62, 0.54, 0], [-0.54, 2.62, 0], [0, 0, 2.98]]}, {"site": "Te", "mean": 5.02, "tensor": [[5.0, -0.38, 0], [0.38, 5.0, 0], [0, 0, 5.06]]}, {"site": "F", "mean": -1.29, "tensor": [[-1.86, -0.43, 1.1], [-0.37, -0.68, 0.38], [1.06, 0.33, -1.34]]}], "infrared_active_frequencies_cm-1": [80, 92, 138, 151, 265, 286, 297, 313], "permittivity_that_each_adds": [0.92, 0.22, 1.61, 1.35, 0.66, 0.04, 2.96, 1.49], "other_optical_frequencies_cm-1": [110, 208, 213, 233, 379, 560], "highest_polar_longitudinal_frequency_cm-1": 533}, "ground_state": {"method": "r²SCAN", "program": "dft", "energy_above_hull_meV_per_atom": 103, "magnetic_order": "none"}, "notes_on_the_results": {"notes": ["Of the 9.26 that the ions add to the mean permittivity, 2.96 comes from the vibration at 297 cm⁻¹ (kinetic energy 63% F and 34% Te), 1.61 from that at 138 cm⁻¹ (48% F, 38% Zn and 14% Te) and 1.49 from that at 313 cm⁻¹ (72% F and 27% Te). The lowest vibration that adds 0.1 or more is at 80 cm⁻¹ (82% F and 13% Te), and adds 0.92. The polar vibrations' mean frequency, weighted by what each adds and taken over inverse squares, is 157 cm⁻¹.", "The lowest optical vibration's kinetic energy is 82% F and 13% Te, and the highest one's 100% F.", "The structure's symmetry forbids piezoelectricity."]}, "run_times": {"this_property": ["r²SCAN DFPT Γ-point phonons, permittivity and Born charges with their ground state (8 atoms, 98 k-points, further k-points of its own for the field's response): 8 s on 16 vCPUs (AMD EPYC)."]}}